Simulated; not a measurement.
{"formula": "CaMg2BiAs", "space_group": "P3m1", "property": "orbital make-up of the electronic states", "method": {"name": "r²SCAN+rVV10, with Löwdin's projections of the states", "program": "our DFT code", "known_error": "In our tests on 61 crystals, our DFT code and VASP agreed within 0.05 eV on a centre and 1 point on a share nine times in ten, but another choice of orbitals often changes a share by 10 to 60% of itself, and typically moves a centre by 0.1 eV, or by 0.3 for an early metal's d and 0.7 for a metal's p."}, "notes": ["Our DFT code projects the states on free atoms' orbitals, made orthogonal by Löwdin's method, and our own script averages over energy, so counts and shares are approximate.", "A shell's centre is the mean energy of the middle 80% of its filled states, over all its element's atoms, and its marks are the means around their 10% and 90% points. Its count includes its share of the bonds, so a formally empty shell has one too.", "Energies are from the valence-band top, and states are counted down to −17 eV. A shell may have gaps between its marks, so its centre is a mean and needn't be a level. Weight in a distant band can pull a mark far out, and the centre too.", "The shares of the highest filled and the lowest empty state are means over any states that are degenerate with them. Those within 0.3 eV can differ, since a flatter band nearby can outweigh that state.", "The empty d shell of Ca is projected on for the shares, and not for the counts.", "The d shell of Ca is wide enough to take in part of the neighbours' states, so its weight in the filled states can be too high.", "These states are calculated without spin–orbit coupling, which would split Bi 6p, and could mix or swap the make-up of the band edges.", "The remaining notes are on the crystal's structure and ground state.", "The ground state's two gaps alone don't show whether spin–orbit coupling has inverted the bands.", "Without spin–orbit coupling, the gap in r²SCAN+rVV10 of a compound of Pb, Bi or Po can be far wider than the real one, as it is in PbTe and Bi₂Te₃.", "With spin–orbit coupling a gap in r²SCAN+rVV10 is usually too narrow, unless the bands are inverted, so it needn't be nearer the real one than the gap without."], "caution": "Some of these results are doubtful; see the notes after them.", "structure": {"cell": {"a": 4.535, "c": 7.38}, "sites": [["Ca", "1a", 0, 0, 0], ["Mg", "1b", "1/3", "2/3", 0.3395], ["Mg", "1c", "2/3", "1/3", 0.5992], ["Bi", "1b", "1/3", "2/3", 0.7441], ["As", "1c", "2/3", "1/3", 0.2346]], "relaxed_in": "r²SCAN+rVV10", "starting_structure": "a calculated one from the Open Quantum Materials Database"}, "values": {"filled_shells": {"Bi 6s": {"electrons_per_atom": 1.8, "centre_eV": -10.61, "lower_mark_eV": -11.0, "upper_mark_eV": -9.0}, "Bi 6p": {"electrons_per_atom": 5.0, "centre_eV": -1.99, "lower_mark_eV": -3.9, "upper_mark_eV": -0.7}, "As 4s": {"electrons_per_atom": 1.8, "centre_eV": -10.65, "lower_mark_eV": -11.0, "upper_mark_eV": -9.0}, "As 4p": {"electrons_per_atom": 5.0, "centre_eV": -2.55, "lower_mark_eV": -4.1, "upper_mark_eV": -1.3}}, "shares_within_0.3_eV_of_the_valence_band_top_percent": {"Bi 6p": 77, "As 4p": 13, "Ca 3d": 7, "the rest": 3}, "shares_within_0.3_eV_of_the_conduction_band_bottom_percent": {"Ca 3d": 45, "As 4p": 4, "As 4s": 2, "Bi 6p": 1, "the rest": 48}, "shares_of_the_highest_filled_state_percent": {"Bi 6p": 79, "As 4p": 15, "Ca 3d": 4, "the rest": 2}, "shares_of_the_lowest_empty_state_percent": {"Ca 3d": 49, "As 4p": 4, "As 4s": 1, "Bi 6p": 1, "the rest": 45}}, "ground_state": {"method": "r²SCAN+rVV10", "program": "our DFT code", "energy_above_hull_meV_per_atom": 38, "magnetic_order": "none"}, "notes_on_the_results": {"notes": ["The rest of the states lies in shells that aren't named, such as most elements' outer s, or in no orbital, as between the atoms. At the conduction-band bottom it is so large that the named shells are a poor description. Most metals' empty p shells aren't projected on, so their neighbours' counts and shares take in part of that weight."]}, "run_times": {"this_property": ["Our DFT code, r²SCAN+rVV10 single point with density of states, 2 runs (5 atoms, 196 k-points, 1,568-point k-mesh for the density of states): 11 to 13 s each on 16 vCPUs (AMD EPYC).", "Of these, the runs added for the analysis of the shells (methods run: r²SCAN+rVV10) used 2.9 vCPU-minutes.", "Of these, the runs added for the analysis of the band edges (methods run: r²SCAN+rVV10) used 3.5 vCPU-minutes.", "A calculation may also rest on runs that weren't added for it."]}}